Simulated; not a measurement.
{"formula": "Y2Ni4IrGe3", "space_group": "P-4m2", "property": "orbital make-up of the electronic states", "method": {"name": "r²SCAN, with Löwdin's projections of the states", "program": "our DFT code", "known_error": "In our tests on 61 crystals, our DFT code and VASP agreed within 0.05 eV on a centre and 1 point on a share nine times in ten, but another choice of orbitals often changes a share by 10 to 60% of itself, and typically moves a centre by 0.1 eV, or by 0.3 for an early metal's d and 0.7 for a metal's p."}, "notes": ["Our DFT code projects the states on free atoms' orbitals, made orthogonal by Löwdin's method, and our own script averages over energy, so counts and shares are approximate.", "A shell's centre is the mean energy of the middle 80% of its filled states, over all its element's atoms, and its marks are the means around their 10% and 90% points. Its count includes its share of the bonds, so a formally empty shell has one too.", "Energies are from the Fermi level, and states are counted down to −12 eV, or −17 for Y 4d, Ge 4s and Ge 4p. A shell may have gaps between its marks, so its centre is a mean and needn't be a level. Weight in a distant band can pull a mark far out, and the centre too.", "Densities of states are of both spins, and are converged to about 5%, except beside narrow peaks and in dips. Those at the Fermi level are averaged over about 0.1 eV, so beside a steep edge they take in its tail.", "The rest of the states lies in shells that aren't named, such as most elements' outer s, or in no orbital, as between the atoms. Most metals' empty p shells aren't projected on, so their neighbours' counts and shares take in part of that weight.", "The d shell of Y is wide enough to take in part of the neighbours' states, so its weight in the filled states and at the Fermi level can be too high.", "These states are calculated without spin–orbit coupling, which would split Ir 5d."], "values": {"filled_shells": {"Y 4d": {"electrons_per_atom": 2.1, "centre_eV": -2.81, "lower_mark_eV": -7.7, "upper_mark_eV": -0.4}, "Ni 3d": {"electrons_per_atom": 8.9, "centre_eV": -2.19, "lower_mark_eV": -3.8, "upper_mark_eV": -0.8}, "Ir 5d": {"electrons_per_atom": 8.1, "centre_eV": -3.05, "lower_mark_eV": -5.0, "upper_mark_eV": -0.5}, "Ge 4s": {"electrons_per_atom": 1.4, "centre_eV": -9.46, "lower_mark_eV": -10.7, "upper_mark_eV": -5.0}, "Ge 4p": {"electrons_per_atom": 3.1, "centre_eV": -3.7, "lower_mark_eV": -5.7, "upper_mark_eV": -1.0}}, "states_at_the_fermi_level_per_eV_per_atom": 0.8, "mean_states_per_eV_per_atom_in_ranges_from_the_fermi_level": {"−1.5 to 0 eV": 0.92, "−0.3 to 0 eV": 0.96, "0 to 0.3 eV": 0.69, "0 to 1.5 eV": 0.51}, "shares_at_the_fermi_level_percent": {"Ni 3d": 44, "Ir 5d": 18, "Ge 4p": 15, "Y 4d": 15, "Ge 4s": 2, "the rest": 6}, "states_at_the_fermi_level_per_eV_per_atom_of_its_element": {"Y 4d": 0.58, "Ni 3d": 0.88, "Ir 5d": 1.41, "Ge 4s": 0.057, "Ge 4p": 0.41}}, "structure": {"cell": {"a": 3.972, "c": 9.99}, "sites": [["Y", "2g", 0, 0.5, 0.2499], ["Ni", "1a", 0, 0, 0], ["Ni", "1b", 0.5, 0.5, 0], ["Ni", "2g", 0, 0.5, 0.6407], ["Ir", "1c", 0.5, 0.5, 0.5], ["Ge", "1d", 0, 0, 0.5], ["Ge", "2g", 0, 0.5, 0.8727]], "relaxed_in": "r²SCAN", "starting_structure": "a calculated one from the Alexandria database"}, "ground_state": {"method": "r²SCAN", "program": "our DFT code", "energy_above_hull_meV_per_atom": 79, "magnetic_order": "none"}, "notes_on_the_results": {"notes": ["Within 1.5 eV of the Fermi level the density of states, per eV and atom and averaged over about 0.1 eV, is highest (1.67) at −1.35 eV. It stays above half of that from −2.63 to −1.12 eV, which reaches beyond those 1.5 eV. Within 1.5 eV of the Fermi level it is lowest (0.34) at +1.25 eV."]}, "run_times": {"this_property": ["Our DFT code, r²SCAN single point with density of states (10 atoms, 324 k-points, 2,023-point k-mesh for the density of states): 62 s on 16 vCPUs (Intel Xeon)."]}}